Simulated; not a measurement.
{"series": "Ions by the loss of X from P(O)X, in the gas", "what_changes": "the ligand X", "about": "These values are gathered from the members' own records, and the series may have further members that aren't given here. A pair of members is compared in the methods that have both. The methods disagree on it if two put it in opposite orders, each by more than any stated margin, and it's otherwise too close to tell if one is within that margin. Signs are counted likewise. A percentage is null where the mean size is within the margin. Agreement between methods doesn't show that they're right.", "quantities": [{"quantity": "the threshold at 0 K of dissociative attachment, with the electron on what is lost, in eV", "methods_and_checks": ["A threshold is the least energy that an electron has to bring for the parts at rest, with no barrier or resonance calculated, and a negative one means that the step gives out energy. Single points in PySCF, in a triple-zeta basis with diffuse functions (quadruple zeta for CCSD(T)), on ωB97X-D3(BJ) structures, with a shared spin–orbit shift and, unless the value is vertical, zero-point energy. A member may never have been made. Each ion has the lowest form that any start reached. Other isomers weren't searched for, and may lie lower. Thresholds of attachment aren't checked against measurements."], "members": [{"member": "e⁻ + P(O)H → PO + H⁻ (X = H)", "ωB97M-V": 2.05, "PBE0-D3(BJ)": 2.1, "r²SCAN-D4": 2.01, "B2GP-PLYP-D3(BJ)": 2.17, "CCSD(T)": 2.07}, {"member": "e⁻ + POF → PO + F⁻ (X = F)", "ωB97M-V": 2.35, "PBE0-D3(BJ)": 2.26, "r²SCAN-D4": 2.29, "B2GP-PLYP-D3(BJ)": 2.16, "CCSD(T)": 2.24}, {"member": "e⁻ + POCl → PO + Cl⁻ (X = Cl)", "ωB97M-V": 0.24, "PBE0-D3(BJ)": 0.28, "r²SCAN-D4": 0.27, "B2GP-PLYP-D3(BJ)": 0.15, "CCSD(T)": 0.17}, {"member": "e⁻ + POBr → PO + Br⁻ (X = Br)", "ωB97M-V": -0.18, "PBE0-D3(BJ)": -0.1, "r²SCAN-D4": -0.1, "B2GP-PLYP-D3(BJ)": -0.22, "CCSD(T)": -0.25}, {"member": "e⁻ + POI → PO + I⁻ (X = I)", "ωB97M-V": -0.67, "PBE0-D3(BJ)": -0.53, "r²SCAN-D4": -0.53, "B2GP-PLYP-D3(BJ)": -0.63, "CCSD(T)": -0.69}, {"member": "e⁻ + PO(OH) → PO + OH⁻ (X = OH, hydroxo)", "ωB97M-V": 3.1, "PBE0-D3(BJ)": 3.07, "r²SCAN-D4": 3.03, "B2GP-PLYP-D3(BJ)": 2.93, "CCSD(T)": 2.94}, {"member": "e⁻ + PO(OMe) → PO + OCH3⁻ (X = OMe, methoxo)", "ωB97M-V": 2.86, "PBE0-D3(BJ)": 2.77, "r²SCAN-D4": 2.73, "B2GP-PLYP-D3(BJ)": 2.77, "CCSD(T)": 2.78}], "agreement": {"margin": 0.05, "all methods": {"on_each_member's_sign": {"agree": 7, "disagree": 0}, "on_each_pair's_order": {"agree": 20, "disagree": 0, "too_close_to_tell": 1}}, "PBE0-D3(BJ) against ωB97M-V": {"on_each_member's_sign": {"agree": 7, "disagree": 0}, "on_each_pair's_order": {"agree": 21, "disagree": 0}, "mean_difference": 0.0143, "mean_absolute_difference_as_percent_of_the_mean_size": 4.5, "mean_absolute_difference_in_changes_between_members_as_percent_of_their_mean_size": 5.7}, "r²SCAN-D4 against ωB97M-V": {"on_each_member's_sign": {"agree": 7, "disagree": 0}, "on_each_pair's_order": {"agree": 21, "disagree": 0}, "mean_difference": -0.00714, "mean_absolute_difference_as_percent_of_the_mean_size": 4.8, "mean_absolute_difference_in_changes_between_members_as_percent_of_their_mean_size": 6.2}, "B2GP-PLYP-D3(BJ) against ωB97M-V": {"on_each_member's_sign": {"agree": 7, "disagree": 0}, "on_each_pair's_order": {"agree": 20, "disagree": 0, "too_close_to_tell": 1}, "mean_difference": -0.06, "mean_absolute_difference_as_percent_of_the_mean_size": 6.5, "mean_absolute_difference_in_changes_between_members_as_percent_of_their_mean_size": 7.2}, "CCSD(T) against ωB97M-V": {"on_each_member's_sign": {"agree": 7, "disagree": 0}, "on_each_pair's_order": {"agree": 21, "disagree": 0}, "mean_difference": -0.07, "mean_absolute_difference_as_percent_of_the_mean_size": 4.6, "mean_absolute_difference_in_changes_between_members_as_percent_of_their_mean_size": 3.7}}}, {"quantity": "the threshold at 0 K of dissociative ionisation, in eV", "methods_and_checks": ["A threshold is the least energy that an electron has to bring for the parts at rest, with no barrier or resonance calculated, and a negative one means that the step gives out energy. Single points in PySCF, in a triple-zeta basis with diffuse functions (quadruple zeta for CCSD(T)), on ωB97X-D3(BJ) structures, with a shared spin–orbit shift and, unless the value is vertical, zero-point energy. A member may never have been made. Each ion has the lowest form that any start reached. Other isomers weren't searched for, and may lie lower. The check that follows covers only the members that are marked as within it. On 16 measured thresholds of dissociative ionisation (of halomethanes, three hydrides and three carbonyls), ωB97M-V is off by a mean of 0.25 eV (2.1%), which passes the limit of 3% that was set beforehand, as do its trends."], "members": [{"member": "e⁻ + P(O)H → PO⁺ + H + 2 e⁻ (X = H)", "ωB97M-V": 11.11, "PBE0-D3(BJ)": 11.29, "r²SCAN-D4": 11.3, "B2GP-PLYP-D3(BJ)": 11.06, "CCSD(T)": 11.15}, {"member": "e⁻ + POF → PO⁺ + F + 2 e⁻ (X = F)", "ωB97M-V": 13.98, "PBE0-D3(BJ)": 14.09, "r²SCAN-D4": 14.19, "B2GP-PLYP-D3(BJ)": 13.9, "CCSD(T)": 13.94}, {"member": "e⁻ + POCl → PO⁺ + Cl + 2 e⁻ (X = Cl)", "ωB97M-V": 12.12, "PBE0-D3(BJ)": 12.4, "r²SCAN-D4": 12.45, "B2GP-PLYP-D3(BJ)": 12.04, "CCSD(T)": 12.05}, {"member": "e⁻ + POBr → PO⁺ + Br + 2 e⁻ (X = Br)", "ωB97M-V": 11.35, "PBE0-D3(BJ)": 11.76, "r²SCAN-D4": 11.84, "B2GP-PLYP-D3(BJ)": 11.39, "CCSD(T)": 11.36}, {"member": "e⁻ + POI → PO⁺ + I + 2 e⁻ (X = I)", "ωB97M-V": 10.55, "PBE0-D3(BJ)": 11.04, "r²SCAN-D4": 11.09, "B2GP-PLYP-D3(BJ)": 10.67, "CCSD(T)": 10.6}, {"member": "e⁻ + PO(OH) → PO⁺ + OH + 2 e⁻ (X = OH, hydroxo)", "ωB97M-V": 13.1, "PBE0-D3(BJ)": 13.25, "r²SCAN-D4": 13.26, "B2GP-PLYP-D3(BJ)": 13.04, "CCSD(T)": 13.07}, {"member": "e⁻ + PO(OMe) → PO⁺ + OCH3 + 2 e⁻ (X = OMe, methoxo)", "ωB97M-V": 12.62, "PBE0-D3(BJ)": 12.75, "r²SCAN-D4": 12.73, "B2GP-PLYP-D3(BJ)": 12.64, "CCSD(T)": 12.68}], "agreement": {"margin": 0.05, "all methods": {"on_each_member's_sign": {"agree": 7, "disagree": 0}, "on_each_pair's_order": {"agree": 21, "disagree": 0}}, "PBE0-D3(BJ) against ωB97M-V": {"on_each_member's_sign": {"agree": 7, "disagree": 0}, "on_each_pair's_order": {"agree": 21, "disagree": 0}, "mean_difference": 0.25, "mean_absolute_difference_as_percent_of_the_mean_size": 2.1, "mean_absolute_difference_in_changes_between_members_as_percent_of_their_mean_size": 11.8}, "r²SCAN-D4 against ωB97M-V": {"on_each_member's_sign": {"agree": 7, "disagree": 0}, "on_each_pair's_order": {"agree": 21, "disagree": 0}, "mean_difference": 0.29, "mean_absolute_difference_as_percent_of_the_mean_size": 2.4, "mean_absolute_difference_in_changes_between_members_as_percent_of_their_mean_size": 13.4}, "B2GP-PLYP-D3(BJ) against ωB97M-V": {"on_each_member's_sign": {"agree": 7, "disagree": 0}, "on_each_pair's_order": {"agree": 21, "disagree": 0}, "mean_difference": -0.0129, "mean_absolute_difference_as_percent_of_the_mean_size": 0.5, "mean_absolute_difference_in_changes_between_members_as_percent_of_their_mean_size": 5.9}, "CCSD(T) against ωB97M-V": {"on_each_member's_sign": {"agree": 7, "disagree": 0}, "on_each_pair's_order": {"agree": 21, "disagree": 0}, "mean_difference": 0.00286, "mean_absolute_difference_as_percent_of_the_mean_size": 0.4, "mean_absolute_difference_in_changes_between_members_as_percent_of_their_mean_size": 4.1}}}, {"quantity": "the threshold at 0 K of dissociative attachment, with the electron on what remains, in eV", "methods_and_checks": ["A threshold is the least energy that an electron has to bring for the parts at rest, with no barrier or resonance calculated, and a negative one means that the step gives out energy. Single points in PySCF, in a triple-zeta basis with diffuse functions (quadruple zeta for CCSD(T)), on ωB97X-D3(BJ) structures, with a shared spin–orbit shift and, unless the value is vertical, zero-point energy. A member may never have been made. Each ion has the lowest form that any start reached. Other isomers weren't searched for, and may lie lower. Thresholds of attachment aren't checked against measurements."], "members": [{"member": "e⁻ + P(O)H → PO⁻ + H (X = H)", "ωB97M-V": 1.76, "PBE0-D3(BJ)": 1.44, "r²SCAN-D4": 1.38, "B2GP-PLYP-D3(BJ)": 1.62, "CCSD(T)": 1.73}, {"member": "e⁻ + POF → PO⁻ + F (X = F)", "ωB97M-V": 4.63, "PBE0-D3(BJ)": 4.24, "r²SCAN-D4": 4.26, "B2GP-PLYP-D3(BJ)": 4.46, "CCSD(T)": 4.52}, {"member": "e⁻ + POCl → PO⁻ + Cl (X = Cl)", "ωB97M-V": 2.78, "PBE0-D3(BJ)": 2.55, "r²SCAN-D4": 2.53, "B2GP-PLYP-D3(BJ)": 2.6, "CCSD(T)": 2.63}, {"member": "e⁻ + POBr → PO⁻ + Br (X = Br)", "ωB97M-V": 2.01, "PBE0-D3(BJ)": 1.92, "r²SCAN-D4": 1.92, "B2GP-PLYP-D3(BJ)": 1.95, "CCSD(T)": 1.95}, {"member": "e⁻ + POI → PO⁻ + I (X = I)", "ωB97M-V": 1.21, "PBE0-D3(BJ)": 1.19, "r²SCAN-D4": 1.16, "B2GP-PLYP-D3(BJ)": 1.23, "CCSD(T)": 1.19}, {"member": "e⁻ + PO(OH) → PO⁻ + OH (X = OH, hydroxo)", "ωB97M-V": 3.75, "PBE0-D3(BJ)": 3.41, "r²SCAN-D4": 3.34, "B2GP-PLYP-D3(BJ)": 3.6, "CCSD(T)": 3.66}, {"member": "e⁻ + PO(OMe) → PO⁻ + OCH3 (X = OMe, methoxo)", "ωB97M-V": 3.27, "PBE0-D3(BJ)": 2.9, "r²SCAN-D4": 2.8, "B2GP-PLYP-D3(BJ)": 3.2, "CCSD(T)": 3.26}], "agreement": {"margin": 0.05, "all methods": {"on_each_member's_sign": {"agree": 7, "disagree": 0}, "on_each_pair's_order": {"agree": 21, "disagree": 0}}, "PBE0-D3(BJ) against ωB97M-V": {"on_each_member's_sign": {"agree": 7, "disagree": 0}, "on_each_pair's_order": {"agree": 21, "disagree": 0}, "mean_difference": -0.251, "mean_absolute_difference_as_percent_of_the_mean_size": 9.1, "mean_absolute_difference_in_changes_between_members_as_percent_of_their_mean_size": 11.5}, "r²SCAN-D4 against ωB97M-V": {"on_each_member's_sign": {"agree": 7, "disagree": 0}, "on_each_pair's_order": {"agree": 21, "disagree": 0}, "mean_difference": -0.289, "mean_absolute_difference_as_percent_of_the_mean_size": 10.4, "mean_absolute_difference_in_changes_between_members_as_percent_of_their_mean_size": 13.1}, "B2GP-PLYP-D3(BJ) against ωB97M-V": {"on_each_member's_sign": {"agree": 7, "disagree": 0}, "on_each_pair's_order": {"agree": 21, "disagree": 0}, "mean_difference": -0.107, "mean_absolute_difference_as_percent_of_the_mean_size": 4.1, "mean_absolute_difference_in_changes_between_members_as_percent_of_their_mean_size": 5.8}, "CCSD(T) against ωB97M-V": {"on_each_member's_sign": {"agree": 7, "disagree": 0}, "on_each_pair's_order": {"agree": 21, "disagree": 0}, "mean_difference": -0.0671, "mean_absolute_difference_as_percent_of_the_mean_size": 2.4, "mean_absolute_difference_in_changes_between_members_as_percent_of_their_mean_size": 4.3}}}]}